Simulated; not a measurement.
{"formula": "Mg3InBi", "space_group": "P-1", "property": "relaxed structure and formation energy", "method": {"name": "r²SCAN+rVV10", "program": "our DFT code"}, "notes": ["A learned potential took the relaxation's first steps, and DFT finished it. No distortion of lower symmetry was looked for, except any that an order of spins or orbitals brings, so the crystal may be unstable against one.", "The values with spin–orbit coupling rest on a further run, with no atom moved. All the others leave it out. In our tests on six compounds, our DFT code and VASP differed by 0.01 eV per atom on average in the coupling's effect on the formation energy.", "The hull is built from a list of measured and predicted phases of these elements, in the same method. Most of those were relaxed by a learned potential and then loosely by DFT, which in a few left the potential's cell as it was.", "Without spin–orbit coupling, which lowers free atoms of Tl, Pb, Bi and Po, the cohesive energy is too high.", "The states at the Fermi level are averaged over about 0.1 eV.", "A label such as Mg1 counts that element's sites, in the structure's order.", "The formation energy is relative to hcp Mg, fcc In and rhombohedral Bi.", "Our list of phases has no other structure of this formula, so none was compared."], "structure": {"cell": {"a": 5.499, "b": 6.376, "c": 7.499, "alpha": 103.36, "beta": 99.51, "gamma": 104.59}, "sites": [["Mg", "2i", 0.0301, 0.2553, 0.0124], ["Mg", "2i", 0.231, 0.6443, 0.4091], ["Mg", "2i", 0.4207, 0.07, 0.7986], ["In", "2i", 0.1626, 0.0957, 0.3711], ["Bi", "2i", 0.3575, 0.561, 0.7857]], "relaxed_in": "r²SCAN+rVV10", "before_relaxation": {"source": "a calculated one from the Alexandria database", "space_group": "P-1", "cell": {"a": 5.5, "b": 6.522, "c": 7.625, "alpha": 103.22, "beta": 99.51, "gamma": 104.8}, "sites": [["Mg", "2i", 0.0233, 0.253, 0.0059], ["Mg", "2i", 0.2279, 0.6457, 0.4062], ["Mg", "2i", 0.4152, 0.0707, 0.7973], ["In", "2i", 0.1726, 0.1031, 0.3772], ["Bi", "2i", 0.3652, 0.5711, 0.7894]]}}, "values": {"formation_energy_eV_per_atom": -0.102, "energy_above_hull_meV_per_atom": 118, "cohesive_energy_eV_per_atom": 2.23, "band_gap_eV": 0.0, "states_at_fermi_level_per_eV_per_atom": 0.37, "unenhanced_sommerfeld_coefficient_mJ_per_K2_per_mol_of_atoms": 0.86, "density_g_per_cm3": 5.48, "volume_Å3_per_atom": 24.05, "magnetic_order": "none", "formation_energy_with_spin_orbit_eV_per_atom": -0.091, "band_gap_with_spin_orbit_eV": 0.0, "states_at_fermi_level_with_spin_orbit_per_eV_per_atom": 0.36, "dimensions_of_bonding": 3, "is_polar": false, "nearest_neighbours_Å": {"Mg–Bi": 3.0, "Mg–In": 3.04}, "neighbours": {"Mg1": "2 In at 3.04 and 3.13 Å, 3 Bi (1 at 3.12, 1 at 3.24 and 1 at 3.27 Å) and 7 Mg at 3.15 to 3.52 Å [cuboctahedron]", "Mg2": "3 Bi (1 at 3.00, 1 at 3.12 and 1 at 3.27 Å), 4 In at 3.07 to 3.45 Å and 5 Mg at 3.15 to 3.52 Å", "Mg3": "3 In (1 at 3.06, 1 at 3.09 and 1 at 3.34 Å), 3 Bi (1 at 3.15 and 2 at 3.26 Å) and 6 Mg at 3.15 to 3.52 Å [cuboctahedron]", "In": "9 Mg at 3.04 to 3.45 Å, 1 In at 3.09 Å and 2 Bi at 3.53 and 3.56 Å [cuboctahedron]", "Bi": "9 Mg at 3.00 to 3.27 Å and 2 In at 3.53 and 3.56 Å"}, "shortest_distances_of_other_pairs_Å": {"Bi–Bi": 3.67}, "lowest_mixture_of_other_formulas": [{"formula": "Mg3Bi2", "space_group": "P-3m1", "share_of_atoms": 0.5, "formation_energy_eV_per_atom": -0.31, "structure_is_from": "the Materials Project"}, {"formula": "Mg2In", "space_group": "P-62m", "share_of_atoms": 0.3, "formation_energy_eV_per_atom": -0.126, "structure_is_from": "the Materials Project"}, {"formula": "MgIn", "space_group": "P4/mmm", "share_of_atoms": 0.2, "formation_energy_eV_per_atom": -0.136, "structure_is_from": "the Materials Project"}], "energy_above_that_mixture_meV_per_atom": 118}, "notes_on_the_results": {"notes": ["No moments survive from a start with parallel spins."], "on_the_method": {"known_error": "On compounds with a large volume per atom in our tests, it missed measured formation enthalpies by 0.06 eV per atom and volumes by 1.7% on average. Its competing phases and elements may have used any of our builds. Put on one zero, their energies agreed within 0.13 meV per atom in nine of ten, but about one magnetic run in fifty ended in another state."}}, "run_times": {"relaxation_and_ground_state": ["The learned potential PET-MAD, first guess at the structure, which DFT may not use (10 atoms): 12 s on 4 vCPUs (AMD EPYC).", "Our DFT code, r²SCAN+rVV10 single point, 4 runs (10 atoms): from 6 s (144 k-points, spin-polarised, light settings) to 22 s (378 k-points) on 16 vCPUs, summing to 50 s.", "Our DFT code, r²SCAN+rVV10 relaxation, 2 runs (10 atoms): 22 s (175 k-points, 6 steps) and 25 s (378 k-points, 5 steps) on 16 vCPUs (Intel Xeon).", "Our DFT code, r²SCAN+rVV10 single point with band energies (10 atoms, 210 k-points, bands at 517 k-points): 22 s on 16 vCPUs (Intel Xeon).", "Our DFT code, r²SCAN+rVV10 single point with density of states (10 atoms, 84 k-points, 672-point k-mesh for the density of states): 16 s on 16 vCPUs (Intel Xeon).", "Our DFT code, r²SCAN+rVV10+SOC single point with density of states (10 atoms, 84 k-points, 672-point k-mesh for the density of states): 34 s on 16 vCPUs (AMD EPYC).", "Together these used 46 vCPU-minutes."]}}